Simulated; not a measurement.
{"material": "amorphous Zr₇₃Al₂₇", "family": "amorphous metals", "design": {"base": "Zr", "second": "Al", "second_percent": 27, "third": null, "third_percent": 0, "fourth": null, "fourth_percent": 0}, "nominal_atomic_percent": {"Al": 27.0, "Zr": 73.0}, "method": "One cell of this glass, which learned potentials quenched from the melt and DFT then relaxed. One cell's values scatter about the glass's. So fast a quench leaves more disorder than a real glass has, and the composition may really crystallise or unmix. VASP then calculated the cells in r²SCAN at one k-point, without spin. A cell counts as relaxed if no force is over 0.15 eV/Å. A learned potential proposes how the ions follow a strain, and directions in which it slides are pinned. That can leave one cell's modulus a fifth too high. The moduli are Voigt's averages, an upper bound. Neighbours are counted within the mean of their solid-angle shells, and their means are over the atoms. The mean bond length averages each kind of bond's median. The formation energy is from the elements' crystals and molecules, whose runs had their own cutoff and k-meshes, with no correction.", "check_against_measurements": {"summary": "Against measurements on amorphous metals, this method's mean error, and its root-mean-square error in a change, were: density 3% high and 9% (31 cases); Young's modulus 9% low and 17% (58 cases, and 2 with no value). Over amorphous materials of all sorts, they were 1% high and 2% for 50 bond lengths, and 1% high and 13% for 53 coordination numbers. No formation energy or thermal conductivity was compared. Magnetisations were compared almost only for alloys rich in Fe, Co and Ni. The spins start parallel, so a dilute alloy can keep a moment here and really be no ferromagnet, as Co₄₅Y₅₅ did, with 0.12 T.", "properties": {"density": {"bar": "missed, with an error in a change of 9%, against a bar of 5.5% and 80% for predicting no change", "least_change_taken_as_resolved": "10%"}, "Young's modulus": {"bar": "missed, with an error in a change of 17% (20% among films), against a bar of 11% and 81% for predicting no change", "least_change_taken_as_resolved": "22%"}}}, "caution": "Some of these results are doubtful; see the notes after them.", "atoms_in_the_cell": {"Al": 28, "Zr": 75}, "density_g_per_cm3": 5.712, "youngs_modulus_gpa": 93.057, "mean_coordination": 12.136, "mean_bond_length_angstrom": 3.113, "formation_energy_ev_per_atom": -0.171, "bulk_modulus_gpa": 96.73, "shear_modulus_gpa": 34.731, "failures": [], "structure_from_the_learned_potential": {"cubic_cell_side_angstrom": 13.021, "positions_angstrom": {"Al": [[8.401, 11.647, 8.547], [6.077, 9.369, 4.168], [5.886, 3.82, 5.954], [0.37, 5.928, 7.088], [5.33, 5.9, 8.068], [11.081, 12.094, 4.212], [11.537, 1.897, 7.884], [3.164, 2.672, 10.845], [4.446, 7.715, 11.353], [12.657, 4.835, 11.509], [5.673, 1.679, 1.883], [3.057, 0.638, 7.013], [5.004, 11.112, 8.085], [2.521, 11.015, 1.496], [9.176, 11.399, 11.304], [11.014, 3.987, 3.046], [8.735, 8.245, 4.667], [0.895, 11.54, 9.163], [11.251, 7.493, 8.424], [4.424, 7.114, 3.795], [7.125, 6.623, 2.897], [4.433, 0.586, 12.632], [2.401, 3.857, 3.408], [0.35, 7.08, 10.226], [8.118, 0.682, 2.167], [9.04, 2.686, 6.694], [12.524, 10.185, 0.39], [6.402, 3.527, 13.007]], "Zr": [[1.776, 7.703, 5.317], [10.381, 6.565, 10.938], [12.51, 7.164, 0.2], [9.052, 9.089, 9.533], [2.922, 9.688, 9.75], [3.964, 3.133, 8.164], [11.401, 7.348, 5.519], [1.062, 4.173, 9.238], [11.197, 12.21, 9.001], [9.978, 1.616, 4.058], [6.98, 11.859, 0.336], [12.041, 9.622, 10.638], [9.588, 12.968, 6.473], [10.533, 4.564, 0.287], [6.392, 11.924, 10.435], [8.654, 4.911, 4.908], [8.539, 3.893, 11.132], [4.743, 8.894, 1.441], [12.942, 12.901, 6.421], [7.332, 9.816, 6.736], [8.926, 1.316, 9.379], [13.006, 12.37, 2.125], [3.333, 5.262, 5.858], [11.164, 1.707, 1.191], [8.667, 1.192, 12.448], [6.081, 1.968, 10.487], [0.09, 2.014, 3.801], [11.709, 12.667, 11.975], [5.94, 8.588, 9.063], [7.243, 3.909, 8.402], [10.147, 6.667, 2.537], [3.582, 3.469, 0.624], [8.195, 11.491, 4.092], [4.34, 8.552, 6.636], [0.196, 5.634, 3.968], [7.951, 9.255, 1.903], [7.035, 9.107, 11.962], [0.094, 10.2, 4.943], [5.03, 4.853, 10.74], [0.879, 2.065, 12.402], [0.38, 9.049, 7.821], [6.427, 6.701, 5.664], [1.974, 8.722, 12.579], [2.188, 12.656, 4.315], [0.665, 8.626, 2.566], [11.485, 4.001, 5.841], [7.411, 6.548, 10.32], [5.4, 4.348, 3.215], [8.655, 6.862, 7.456], [1.316, 2.909, 6.385], [2.547, 1.061, 1.817], [2.352, 5.575, 11.871], [8.284, 3.639, 2.09], [3.616, 12.947, 9.802], [10.856, 9.506, 2.978], [4.348, 10.713, 12.203], [2.427, 10.869, 6.817], [5.202, 11.999, 5.412], [9.953, 8.877, 12.912], [5.214, 11.869, 2.608], [8.034, 6.31, 0.253], [10.021, 11.802, 1.304], [2.806, 6.754, 8.824], [5.099, 6.083, 0.582], [10.453, 9.999, 6.706], [11.321, 2.475, 10.869], [1.585, 11.992, 11.94], [3.225, 9.811, 3.938], [6.315, 0.816, 7.601], [7.087, 1.607, 4.617], [10.663, 4.56, 8.622], [2.457, 6.434, 1.931], [0.421, 4.264, 1.295], [0.957, 1.279, 9.278], [4.072, 1.948, 4.623]]}}, "structure_relaxed_by_dft": {"cubic_cell_side_angstrom": 13.023, "positions_angstrom": {"Al": [[8.645, 11.649, 8.419], [6.084, 9.434, 4.152], [5.831, 3.905, 5.991], [0.364, 5.956, 7.074], [5.351, 5.837, 8.049], [11.171, 12.149, 4.153], [11.609, 1.945, 7.917], [3.19, 2.647, 10.865], [4.485, 7.705, 11.36], [12.66, 4.87, 11.554], [5.513, 1.707, 1.975], [3.041, 0.548, 7.057], [4.947, 11.037, 8.046], [2.717, 11.229, 1.393], [9.237, 11.409, 11.288], [11.013, 3.989, 3.034], [8.712, 8.321, 4.653], [1.001, 11.529, 9.066], [11.274, 7.46, 8.444], [4.469, 7.154, 3.776], [7.124, 6.618, 2.893], [4.024, 0.61, 12.719], [2.278, 3.879, 3.476], [0.379, 7.086, 10.236], [7.892, 0.617, 2.2], [9.057, 2.684, 6.746], [12.473, 10.152, 0.324], [6.394, 3.457, 13.004]], "Zr": [[1.874, 7.703, 5.309], [10.362, 6.555, 10.947], [12.502, 7.197, 0.173], [9.065, 9.097, 9.532], [2.929, 9.585, 9.702], [3.948, 3.087, 8.175], [11.349, 7.367, 5.584], [1.086, 4.21, 9.285], [11.313, 12.269, 9.045], [9.856, 1.613, 3.892], [6.856, 11.998, 0.127], [12.093, 9.616, 10.591], [9.821, 0.046, 6.443], [10.485, 4.446, 0.281], [6.594, 11.69, 10.19], [8.574, 4.899, 4.995], [8.51, 3.874, 11.097], [4.737, 8.921, 1.409], [0.015, 12.927, 6.443], [7.314, 9.919, 6.745], [8.949, 1.311, 9.393], [0.077, 12.187, 2.108], [3.271, 5.241, 5.858], [11.37, 1.645, 1.206], [8.777, 1.209, 12.527], [6.038, 1.785, 10.566], [12.957, 1.965, 3.899], [11.696, 12.659, 12.062], [6.008, 8.504, 9.06], [7.173, 3.785, 8.438], [10.079, 6.64, 2.508], [3.572, 3.536, 0.633], [8.282, 11.491, 4.16], [4.44, 8.546, 6.6], [0.121, 5.734, 3.96], [7.924, 9.268, 1.882], [7.066, 9.12, 11.95], [0.087, 10.113, 4.986], [5.03, 4.787, 10.754], [0.962, 2.056, 12.41], [0.364, 9.048, 7.802], [6.456, 6.74, 5.643], [2.061, 8.835, 12.713], [2.17, 12.585, 4.316], [0.647, 8.686, 2.528], [11.43, 4.028, 5.803], [7.366, 6.535, 10.361], [5.341, 4.351, 3.253], [8.608, 6.954, 7.502], [1.327, 2.935, 6.449], [2.386, 1.207, 1.972], [2.346, 5.652, 11.894], [8.195, 3.703, 2.169], [3.666, 12.873, 9.842], [10.822, 9.506, 2.97], [4.333, 10.736, 12.027], [2.476, 10.78, 6.684], [5.245, 12.052, 5.401], [9.968, 8.878, 12.872], [5.304, 11.873, 2.593], [8.045, 6.334, 0.234], [9.917, 11.804, 1.324], [2.84, 6.772, 8.775], [5.12, 6.063, 0.599], [10.461, 10.015, 6.705], [11.347, 2.472, 10.935], [1.506, 11.945, 11.877], [3.221, 9.857, 3.806], [6.335, 0.684, 7.643], [7.069, 1.689, 4.683], [10.614, 4.549, 8.621], [2.453, 6.425, 1.98], [0.398, 4.272, 1.307], [1.032, 1.279, 9.297], [3.986, 2.019, 4.747]]}}, "notes_on_the_results": {"known_limit": "This method's moduli of metallic glasses are probably too high for r²SCAN, because DFT's stresses are taken along the ions' moves that a learned potential proposes. "}, "run_times": ["melt and quench on the learned potential PET-MAD-S 1.6 (with VASP's single points, to correct its pressure), 6 runs (97 to 103 atoms): 3,664 to 6,115 s each on 4 vCPUs (AMD EPYC, Intel Xeon).", "r²SCAN relaxation in VASP, 6 runs (97 to 103 atoms): 1,128 to 4,279 s each on 16 vCPUs (AMD EPYC, Intel Xeon).", "r²SCAN elastic constants in VASP, 6 runs (97 to 103 atoms): 1,393 to 2,701 s each on 16 vCPUs (AMD EPYC, Intel Xeon)."]}